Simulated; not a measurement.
{"property": "core-level binding energies and their shifts (XPS)", "surface": "fluorinated monoclinic HfO₂(001), with 7.6 bridging F per nm²", "species": "C4F6 (hexafluorobutadiene), after a reaction on the surface. It is split into C4F5 (bonded to the surface's Hf and O) and F (bonded to the surface's Hf). Within the adsorbate 1 C–F bond opened.", "structure_from": "r²SCAN+rVV10 in our DFT code relaxed it, after a search with a learned potential. That search was for the whole adsorbate and met this product on the way, so other products may lie lower, and the barrier to it wasn't calculated. In that functional it lies at -2.27 eV from the clean slab and the free adsorbate.", "series": ["Core levels of the products of the adsorption of the fluorocarbons on fluorinated monoclinic HfO₂(001), with 7.6 bridging F per nm², changing the carbon frame", "Core levels of the products of the adsorption of C4F6 on monoclinic HfO₂(001), changing how the surface is ended"], "slab": "The slab was cut from the bulk crystal, with 4 trilayers, of which the lowest is held. Water was split on it, at places that were sought with the learned potential PET-MAD and ranked in r²SCAN+rVV10, and each OH was then replaced by F. Its back has the same ending, which is held too. Here its cell has 22 F, 56 O, 32 Hf and 4 C in all, on 1.06 nm², which makes 0.95 of the added species per nm². A form in which half of the F have changed places with O is lower by about 0.01 eV for each F. The clean face is metastable, as a rearranged form of a slab of 104 atoms lies about 0.2 eV lower in r²SCAN+rVV10.", "definition": "A binding energy is the energy that takes one electron out of that atom's core shell, with the other electrons relaxed and the nuclei held, as in the main line of an X-ray photoelectron spectrum (XPS). It counts from the clean face's vacuum level, with the substrate's own lines held where they are on the clean face, as spectra are aligned in practice. A measured spectrum counts from the sample's Fermi level, and so lies several eV lower, so it's the distances between the lines here, the substrate's included, that compare with one. A shift is this line less the other, so that a positive one is a higher binding energy. Its initial-state part is the change in the depth of the shell's Kohn–Sham level without a hole, and its final-state part is the rest, which is negative where the hole is better screened. Satellites, multiplets and vibrations are left out.", "method": "Plane-wave PAW DFT in VASP 6.6.1, in r²SCAN, HSE06 and PBEsol, all on that one structure, with a cutoff of 450 eV, real-space projectors, Gaussian smearing of 0.05 eV, the Γ point, and the Coulomb kernel cut off across the vacuum. The PAW files are F, O, Hf_sv_GW and C. Each energy is the difference of two self-consistent total energies, with and without the hole (ΔSCF). The hole is spherical and has no spin, and the rest of the core is frozen. The runs have no spin. The electron leaves the slab. Our own classical correction turns the thin slab, with a hole in every cell, into a thick solid with one hole. It treats the hole as a charge in a layered dielectric (after Komsa and Pasquarello, Phys. Rev. Lett. 110, 095505, 2013), whose permittivity is the slab's own answer to a field in r²SCAN. With a hole the bands' fillings are held, with few or no empty bands, so VASP's warnings of too few bands and of their order are expected. The energy is minimised until a step gains under 3 meV, or for at most 16 steps (twice, if those still gain over 30), in PBEsol from the ground state's orbitals, and then in each other functional from the last one's. That aims at the state which grows out of the ground state, though where the hole pulls an empty level down, electrons can drift into it. Charges are Bader's, from critic2, and count the hole's own. They're only a rough guide to a shift, since a hole makes its atom's basin swell, and the border between two atoms of one element moves easily. So a species' gain of Bader electrons overstates what the hole draws from the slab, most of all where its atom is bonded to the surface. A bond here is a distance within about 0.4 Å of the sum of two covalent radii.", "scale": "The calculation gives only differences, so each functional is made to match one measured line of each element, which no shift depends on: F 1s at 694.31 eV in HF gas (as given by Beach, 1985); C 1s at 290.84 eV in CH4 gas (as given by Wang and Chong, 2025); Hf 4f7/2 at 14.2 eV from the Fermi level in hafnium (as given by the X-Ray Data Booklet), with HSE06 made to match r²SCAN on HfCl4 gas instead; O 1s at 539.9 eV in H2O gas (as given by Ozaki et al., 2016). ", "known_errors": "Our lab check was on OH, water and small molecules on oxides, half of them on TiO₂. r²SCAN missed 14 measured shifts between two lines of one element in one sample by 0.30 eV on average, or 11% of their mean size (HSE06 by 0.31 eV and PBEsol by 0.29 eV), and by 1.1 at most, and had the right sign in 14 of the 14 of 0.2 eV or more. It missed 4 distances between lines of unlike elements by 0.34 eV on average, or 0.16% (HSE06 by 0.26 eV and PBEsol by 0.53 eV), and by 0.5 at most. That met our own marks. It had no case like this one, with such a species on this sort of substrate, so these values' errors may be larger. A transition metal's own line in a compound is less sure: r²SCAN missed 6 measured shifts of Ti, Cr, Fe and Co between gases by 0.45 eV on average, or 18% (HSE06 by 0.30 eV). The scale of Hf is set in a metallic crystal, and carries over to other materials less well. On such scales r²SCAN's binding energies of gases were off from measurements by -0.1 to +0.1 eV for Sn, -1.2 to -0.3 eV for Ti, -1.1 to -0.3 eV for Cr, +0.3 to +0.4 eV for Fe and +0.2 to +0.9 eV for Co (at most 0.3%), and no other element was tested. A distance between such a line and another element's has that error too, and shifts between like compounds should be surer. On the molecules by which we chose the PAW files, r²SCAN's shifts differed on average from those of all-electron PySCF, whose whole core relaxes, by 0.03 eV for F (3%; 8 molecules; 0.01 eV in the final-state part alone), 0.05 eV for C (1%; 10 molecules; 0.03 eV in the final-state part alone), 0.04 eV for Hf (2%; 3 molecules; 0.25 eV in the final-state part alone) and 0.03 eV for O (2%; 8 molecules; 0.05 eV in the final-state part alone). In tests on a few insulators and semiconductors, a line moved by 0.03 eV on average and 0.16 at most with the holes twice as far apart, at the same coverage (21 holes, in PBEsol); by 0.03 eV on average and 0.10 at most with a thicker slab (9 holes, in PBEsol); by 0.01 eV on average and 0.08 at most with a finer k-mesh (15 holes, in PBEsol); by 0.03 eV on average and 0.13 at most with a cutoff of 600 eV and exact projectors (9 holes, in r²SCAN). Between our thin slabs of one compound, the distance of the substrate's own lines from each other varies by up to about 0.4 eV (0.7 in SrTiO₃). No shift of a surface species from a free molecule was checked against measurements, and such a one also has the error of the face's vacuum level. The lines are for this coverage, and include the field of the species in the other cells. In three PBEsol tests outside metals, a quarter of the coverage moved a line by 0.14 to 0.37 eV, or 14 to 27% of the species' change to the vacuum level. A line also depends on its structure: bonds 0.02 Å shorter moved one molecule's Hf 4f by 0.22 eV.", "substrate": {"about": "Its own lines are of a hole on one atom near the clean slab's middle, which is only 5 Å under its outermost atoms, moved by their initial-state shifts to the mean of that element's atoms there.", "binding_energy_eV": {"Hf 4f7/2": {"r²SCAN": 22.56, "HSE06": 22.59, "PBEsol": 22.15}, "O 1s": {"r²SCAN": 536.44, "HSE06": 536.48, "PBEsol": 536.52}}, "standard_deviation_of_those_atoms'_levels_in_r²SCAN_eV": {"Hf": 0.04, "O": 0.17}, "electronic_permittivity_in_the_slab's_middle_in_r²SCAN": 4.3, "change_of_the_vacuum_level_from_the_clean_face's_in_r²SCAN_eV": -0.18}, "lines": [{"line": "F 1s", "atom": "F1", "which_is": "F, bonded to Hf of the surface", "atoms_like_it_with_itself": 1, "bond_lengths_ang": {"surface Hf": [1.91]}, "height_over_the_clean_face's_outermost_heavy_atom_ang": 0.8, "binding_energy_eV": {"r²SCAN": 689.78, "HSE06": 689.73, "PBEsol": 689.79}, "shifts": [{"from": "free C4F6's F bonded to C (the mean of 4 such atoms, at 694.78 eV in r²SCAN)", "eV": {"r²SCAN": -5.0, "HSE06": -5.1, "PBEsol": -4.97}, "initial-state_part_in_r²SCAN_eV": -3.13, "final-state_part_in_r²SCAN_eV": -1.87}], "in_r²SCAN": {"bader_charge_without_and_with_the_hole_e": [-0.68, 0.04], "species'_gain_of_bader_electrons_with_the_hole": 0.22, "correction_for_the_hole's_images_already_included_eV": 3.17}}, {"line": "C 1s", "atom": "C2", "which_is": "C in C4F5, bonded to 2 C, and to O of the surface", "atoms_like_it_with_itself": 1, "bond_lengths_ang": {"C": [1.34, 1.43], "surface O": [1.38]}, "height_over_the_clean_face's_outermost_heavy_atom_ang": 1.2, "binding_energy_eV": {"r²SCAN": 292.74, "HSE06": 292.87, "PBEsol": 292.67}, "shifts": [{"from": "free C4F6's C bonded to 2 C and F", "eV": {"r²SCAN": -1.43, "HSE06": -1.46, "PBEsol": -1.43}, "initial-state_part_in_r²SCAN_eV": -0.05, "final-state_part_in_r²SCAN_eV": -1.38}], "in_r²SCAN": {"bader_charge_without_and_with_the_hole_e": [0.84, -0.61], "species'_gain_of_bader_electrons_with_the_hole": 0.62, "correction_for_the_hole's_images_already_included_eV": 3.4}}, {"line": "F 1s", "atom": "F3", "which_is": "F in C4F5, bonded to C, and to Hf of the surface", "atoms_like_it_with_itself": 1, "bond_lengths_ang": {"C": [1.4], "surface Hf": [2.35]}, "height_over_the_clean_face's_outermost_heavy_atom_ang": 1.0, "binding_energy_eV": {"r²SCAN": 693.48, "HSE06": 693.53, "PBEsol": 693.38}, "shifts": [{"from": "free C4F6's F bonded to C (the mean of 2 such atoms, at 693.71 eV in r²SCAN)", "eV": {"r²SCAN": -0.24, "HSE06": -0.24, "PBEsol": -0.32}, "initial-state_part_in_r²SCAN_eV": 1.38, "final-state_part_in_r²SCAN_eV": -1.62}], "in_r²SCAN": {"bader_charge_without_and_with_the_hole_e": [-0.66, 0.03], "species'_gain_of_bader_electrons_with_the_hole": 0.14, "correction_for_the_hole's_images_already_included_eV": 3.34}}, {"line": "F 1s", "atom": "F4", "which_is": "F in C4F5, bonded to C", "atoms_like_it_with_itself": 4, "bond_lengths_ang": {"C": [1.31]}, "height_over_the_clean_face's_outermost_heavy_atom_ang": 3.5, "binding_energy_eV": {"r²SCAN": 693.94, "HSE06": 693.97, "PBEsol": 693.89}, "shifts": [{"from": "free C4F6's F bonded to C (the mean of 4 such atoms, at 694.78 eV in r²SCAN)", "eV": {"r²SCAN": -0.84, "HSE06": -0.86, "PBEsol": -0.87}, "initial-state_part_in_r²SCAN_eV": 0.22, "final-state_part_in_r²SCAN_eV": -1.06}], "in_r²SCAN": {"bader_charge_without_and_with_the_hole_e": [-0.65, 0.07], "species'_gain_of_bader_electrons_with_the_hole": 0.21, "range_of_the_like_atoms'_initial-state_shifts_from_this_one_eV": [-0.03, 0.18], "correction_for_the_hole's_images_already_included_eV": 3.61}}, {"line": "C 1s", "atom": "C5", "which_is": "C in C4F5, bonded to 2 C and F", "atoms_like_it_with_itself": 1, "bond_lengths_ang": {"C": [1.33, 1.43], "F": [1.4]}, "height_over_the_clean_face's_outermost_heavy_atom_ang": 1.6, "binding_energy_eV": {"r²SCAN": 293.29, "HSE06": 293.51, "PBEsol": 293.19}, "shifts": [{"from": "free C4F6's C bonded to 2 C and F", "eV": {"r²SCAN": -0.87, "HSE06": -0.82, "PBEsol": -0.91}, "initial-state_part_in_r²SCAN_eV": 0.4, "final-state_part_in_r²SCAN_eV": -1.27}], "in_r²SCAN": {"bader_charge_without_and_with_the_hole_e": [0.56, -0.61], "species'_gain_of_bader_electrons_with_the_hole": 0.19, "correction_for_the_hole's_images_already_included_eV": 3.46}}, {"line": "C 1s", "atom": "C6", "which_is": "C in C4F5, bonded to 2 F and C", "atoms_like_it_with_itself": 2, "bond_lengths_ang": {"F": [1.3, 1.31], "C": [1.34]}, "height_over_the_clean_face's_outermost_heavy_atom_ang": 2.2, "binding_energy_eV": {"r²SCAN": 295.18, "HSE06": 295.35, "PBEsol": 295.03}, "shifts": [{"from": "free C4F6's C bonded to 2 F and C", "eV": {"r²SCAN": -0.92, "HSE06": -0.92, "PBEsol": -0.94}, "initial-state_part_in_r²SCAN_eV": 0.46, "final-state_part_in_r²SCAN_eV": -1.38}], "in_r²SCAN": {"bader_charge_without_and_with_the_hole_e": [1.11, 0.31], "species'_gain_of_bader_electrons_with_the_hole": 0.25, "range_of_the_like_atoms'_initial-state_shifts_from_this_one_eV": [0.0, 0.08], "correction_for_the_hole's_images_already_included_eV": 3.4}}, {"line": "Hf 4f7/2", "atom": "Hf7", "which_is": "surface Hf bonded to 4 O and 2 F, and to F of the species", "atoms_like_it_with_itself": 2, "bond_lengths_ang": {"O": [1.92, 2.05, 2.12, 2.2], "F": [2.09, 2.14], "species F": [2.35]}, "height_over_the_clean_face's_outermost_heavy_atom_ang": -1.1, "binding_energy_eV": {"r²SCAN": 22.71, "HSE06": 22.76, "PBEsol": 22.3}, "shifts": [{"from": "the substrate's own line", "eV": {"r²SCAN": 0.15, "HSE06": 0.17, "PBEsol": 0.16}, "initial-state_part_in_r²SCAN_eV": -0.15, "final-state_part_in_r²SCAN_eV": 0.3}], "in_r²SCAN": {"bader_charge_without_and_with_the_hole_e": [2.67, 2.84], "range_of_the_like_atoms'_initial-state_shifts_from_this_one_eV": [0.0, 0.21], "correction_for_the_hole's_images_already_included_eV": 2.95}}, {"line": "O 1s", "atom": "O8", "which_is": "surface O bonded to 2 Hf, and to C of the species", "atoms_like_it_with_itself": 1, "bond_lengths_ang": {"Hf": [2.13, 2.14], "species C": [1.38]}, "height_over_the_clean_face's_outermost_heavy_atom_ang": -0.1, "binding_energy_eV": {"r²SCAN": 538.26, "HSE06": 538.33, "PBEsol": 538.27}, "shifts": [{"from": "the substrate's own line", "eV": {"r²SCAN": 1.82, "HSE06": 1.85, "PBEsol": 1.76}, "initial-state_part_in_r²SCAN_eV": 1.1, "final-state_part_in_r²SCAN_eV": 0.72}], "in_r²SCAN": {"bader_charge_without_and_with_the_hole_e": [-1.23, -0.73], "correction_for_the_hole's_images_already_included_eV": 3.17}}], "agreement_of_the_functionals": {"shifts_whose_sign_they_agree_on": 8, "shifts_whose_sign_they_disagree_on": 0, "their_mean_span": "0.06 eV, or 4% of the shifts' mean size"}, "clean_face's_top_atoms'_binding_energies_in_r²SCAN_eV": ["F bonded to 2 Hf, 0.0 Å deep: 690.91", "Hf bonded to 4 O and 2 F, 1.1 Å deep: 22.73", "O bonded to 2 Hf, 0.2 Å deep: 535.68", "Hf bonded to 5 O and 2 F, 1.4 Å deep: 22.87", "O bonded to 3 Hf, 1.7 Å deep: 536.38", "O bonded to 4 Hf, 2.5 Å deep: 536.84", "F bonded to 2 Hf, 0.6 Å deep: 691.46"], "structure": {"about": "In Å, with z along the outward normal. The atoms with lines are numbered, and the rest of the species and the slab's nearest atoms follow.", "cell_ang": [[10.179, 0.0, 0.0], [0.0, 10.368, 0.0], [0.0, 0.0, 24.0]], "atoms": ["F1 0.00 0.00 0.00", "C2 -2.69 0.74 0.41", "F3 -5.02 0.21 0.17", "F4 -2.39 1.40 2.62", "C5 -3.79 -0.11 0.77", "C6 -2.02 1.42 1.36", "Hf7 -5.93 -0.35 -1.92", "O8 -2.32 0.76 -0.92", "F -4.87 -1.88 1.81", "C -3.80 -1.18 1.55", "F -2.75 -1.63 2.17", "F -0.96 2.13 1.20", "Hf -0.70 -0.37 -1.74", "O -7.27 0.76 -1.09", "O -4.61 1.07 -2.59", "F -6.88 -1.87 -0.85", "O -6.43 -1.87 -3.31", "Hf -2.94 2.20 -2.36", "F -4.25 -1.63 -1.56", "O -6.94 0.66 -3.60", "F -9.31 -1.72 -1.61", "F -1.83 3.29 -0.94", "O -1.88 0.69 -3.47", "F -1.88 -1.84 -0.80", "O 0.47 1.05 -2.59", "Hf -7.99 2.15 -2.22", "Hf -5.38 1.76 -4.52", "Hf -7.90 -3.09 -2.26", "Hf -7.56 -0.87 -4.94", "F -4.26 3.60 -1.46", "F -9.37 3.58 -1.44"]}, "run_times": ["the ground state of a slab in VASP, in PBEsol and then r²SCAN and then HSE06, with its answer to a field (114 atoms): 3,322 s on 16 vCPUs (AMD EPYC).", "a core hole of a slab in VASP, in PBEsol and then r²SCAN and then HSE06, 8 runs (114 atoms): 1,296 to 2,177 s each on 16 vCPUs (AMD EPYC, Intel Xeon)."]}